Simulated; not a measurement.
{"formula": "NiPd3Ge2", "space_group": "Ibam", "property": "plasma frequency and Fermi velocity", "method": {"name": "r²SCAN", "program": "The DFT code and BoltzTraP2 26.3.1", "known_error": "In our tests on 28 metals, its plasma frequencies missed the measured ones by 13% in the median and were mostly too high, most of all in the magnets Fe and FeSn, at 1.7 and 2.6 times the measured."}, "notes": ["BoltzTraP2 interpolated the bands from 11647 irreducible k-points. The sums over the Fermi surface are at 300 K, without spin–orbit coupling. The plasma frequency is Drude's, unscreened. All electrons are taken to have one mean free path λ, which isn't calculated. Correlations that make electrons heavier are left out."], "structure": {"cell": {"a": 5.246, "b": 12.617, "c": 5.263}, "sites": [["Ni", "4a", 0, 0, 0.25], ["Pd", "4b", 0.5, 0, 0.25], ["Pd", "8j", 0.2475, 0.1823, 0], ["Ge", "8j", 0.2291, 0.8745, 0]], "relaxed_in": "r²SCAN", "starting_structure": "a calculated one from the Alexandria database"}, "values": {"plasma_frequency_eV": 3.07, "rms_fermi_velocity_1e5_m_per_s": 5.73, "resistivity_times_mean_free_path_1e-16_ohm_m2": 31.9, "lowest_plasma_frequency_eV": 2.89, "highest_plasma_frequency_eV": 3.23, "resistivity_times_mean_free_path_along_best_axis_1e-16_ohm_m2": 28.4, "resistivity_times_mean_free_path_along_worst_axis_1e-16_ohm_m2": 37.7}, "ground_state": {"method": "r²SCAN", "program": "dft", "energy_above_hull_meV_per_atom": 38, "magnetic_order": "none"}, "notes_on_the_results": {"notes": ["The plasma frequency is 3.23 eV along c, 3.09 along a and 2.89 along b, with a root mean square of 3.07. On their own k-mesh, these sums have 0.16 states per eV and atom at the Fermi level.", "The resistivity times λ is 28.4 × 10⁻¹⁶ Ω m² along c, 30.8 along a and 37.7 along b, with a harmonic mean of 31.9."]}, "run_times": {"this_property": ["r²SCAN single point with band energies, 28 runs (12 atoms, 256 k-points): from 15 s (bands at 93 k-points) to 55 s (bands at 896 k-points) on 16 vCPUs (Intel Xeon), summing to 15 min.", "BoltzTraP2, band interpolation and Boltzmann transport, 4 runs (12 atoms, 6 bands): from 7 s (93 irreducible k-points) to 13 s (1,352 irreducible k-points) on 4 vCPUs (AMD EPYC), summing to 37 s.", "BoltzTraP2, band interpolation and Boltzmann transport, 2 runs (12 atoms, 6 bands): 62 s (4,232 irreducible k-points) and 9.7 min (11,647 irreducible k-points) on 32 vCPUs (AMD EPYC).", "Together these used 9.9 vCPU-hours."]}}